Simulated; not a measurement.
{"formula": "CaSbAsO6", "space_group": "P-31c", "property": "lattice thermal conductivity", "of": {"temperature_K": 600}, "method": {"name": "the phonons' Boltzmann equation with three-phonon, four-phonon and isotope scattering, and wave-like tunnelling between branches, on forces from r²SCAN", "program": "The DFT code, phono3py 4.13 and FourPhonon 1.3, with our own scripts for the force constants", "known_error": "In our test of r²SCAN near 300 K on 44 crystals that are bonded in three dimensions, it lay typically 13% above single crystals' measured values and 50% above polycrystals', and one in ten was off by a factor of 2."}, "notes": ["Sb and As are ordered here on sites with like surroundings, over which a real sample may mix them at random. The conductivity is the ordered model's. Scattering by disorder is left out, so the disordered alloy's may be several times lower, above all where it mixes unlike masses.", "The conductivity is a mean over directions, for the perfect lattice as it is at 0 K, whether or not that survives to this temperature.", "The force constants were fitted to the forces in 78 randomly displaced supercells, with Born charges found by perturbation theory with r²SCAN.", "The strongest bonds set the cubic forces' share, which says little of a loosely held atom.", "The carriers' medians are weighted by the heat that each mode carries, and that of the free path needn't be the product of the other two. These medians follow whichever modes still carry the heat, so more scattering can raise them.", "The carriers' speed along a direction is only its part that way, and the figures that name no direction are of the mean.", "Branches are counted from the lowest at each wavevector.", "The phonons' mesh has 405 wavevectors, and a listed mode's share of the heat is that of all its equivalent wavevectors together. The modes nearest Γ also stand for the longer waves that the mesh misses, so their shares, and those of the lowest frequencies, depend on the mesh.", "Tunnelling between branches is in the conductivity, and is left out of the shares of the heat and of the medians.", "Wavevectors q are in the reciprocal axes of the conventional cell.", "The values leave out spin–orbit coupling.", "The remaining notes are on the crystal's structure and ground state.", "The gap in r²SCAN is typically 20 to 30% too narrow, by our tests."], "values": {"conductivity_W_per_m_K": 5.6, "conductivity_by_axis_W_per_m_K": {"a": 7.1, "b": 7.1, "c": 2.7}, "isotopically_pure_conductivity_W_per_m_K": 5.6, "conductivity_in_100_nm_grains_W_per_m_K": 4.3, "conductivity_by_axis_within_one_100_nm_grain_W_per_m_K": {"a": 5.5, "b": 5.5, "c": 2.1}, "frequency_below_which_heat_is_carried_in_100_nm_grains_cm-1": {"50%": 99, "90%": 300}, "percent_of_heat_by_the_lowest_three_branches_in_100_nm_grains": 48, "lattice_thermal_diffusivity_mm2_per_s": 1.9, "isochoric_heat_capacity_MJ_per_m3_K": 3.03, "heat_carriers": {"median_free_path_nm": 17, "median_speed_km_per_s": 3.3, "median_lifetime_ps": 5.4, "percent_of_heat_capacity_that_carries_half_the_heat": 1.1}, "heat_carriers_along_the_best_direction": {"median_speed_km_per_s": 2.8, "median_lifetime_ps": 5.1, "percent_of_heat_capacity_that_carries_half_the_heat": 0.67}, "heat_carriers_along_the_worst_direction": {"median_speed_km_per_s": 1.9, "median_lifetime_ps": 6.8, "percent_of_heat_capacity_that_carries_half_the_heat": 0.49}, "frequency_below_which_heat_is_carried_cm-1": {"50%": 85, "90%": 224}, "percent_of_heat_by_frequency_cm-1": {"0 to 50": 16, "50 to 100": 41, "100 to 150": 26, "150 to 200": 6, "200 to 250": 3, "250 to 300": 1, "300 to 350": 3, "over 350": 5}, "percent_of_heat_by_branch": {"1": 14, "2": 17, "3": 24, "4": 6, "5": 14, "6": 8, "7 to 54": 17}, "modes_that_carry_the_most_heat": [{"branch": 3, "at": "q = (1/9, 0, 0)", "equivalent_wavevectors": 6, "frequency_cm-1": 65, "speed_km_per_s": 7.5, "lifetime_ps": 17, "percent_of_heat": 9.9}, {"branch": 3, "at": "q = (1/9, 0, 1/5)", "equivalent_wavevectors": 12, "frequency_cm-1": 70, "speed_km_per_s": 6.8, "lifetime_ps": 6.9, "percent_of_heat": 5.3}, {"branch": 2, "at": "q = (1/9, 0, 1/5)", "equivalent_wavevectors": 12, "frequency_cm-1": 39, "speed_km_per_s": 4.0, "lifetime_ps": 14, "percent_of_heat": 3.7}, {"branch": 1, "at": "q = (1/9, 0, 1/5)", "equivalent_wavevectors": 12, "frequency_cm-1": 36, "speed_km_per_s": 3.4, "lifetime_ps": 17, "percent_of_heat": 3.1}, {"branch": 5, "at": "q = (1/9, 1/9, 1/5)", "equivalent_wavevectors": 6, "frequency_cm-1": 106, "speed_km_per_s": 6.3, "lifetime_ps": 8.8, "percent_of_heat": 2.4}, {"branch": 2, "at": "q = (1/9, 0, 0)", "equivalent_wavevectors": 6, "frequency_cm-1": 36, "speed_km_per_s": 4.2, "lifetime_ps": 13, "percent_of_heat": 2.3}, {"branch": 5, "at": "q = (1/9, 1/9, 0)", "equivalent_wavevectors": 6, "frequency_cm-1": 110, "speed_km_per_s": 7.0, "lifetime_ps": 6.6, "percent_of_heat": 2.3}, {"branch": 6, "at": "q = (2/9, 0, 1/5)", "equivalent_wavevectors": 12, "frequency_cm-1": 127, "speed_km_per_s": 6.1, "lifetime_ps": 3.9, "percent_of_heat": 1.8}], "heat_capacity_weighted_anharmonic_linewidth_percent_of_frequency": 2.1, "cubic_forces_at_classical_thermal_displacements_percent_of_harmonic": 17, "four_phonon_percent_of_heat_carrying_phonons_scattering": 6, "tunnelling_percent_of_conductivity": 8}, "structure": {"cell": {"a": 5.058, "c": 10.092}, "sites": [["Ca", "2b", 0, 0, 0], ["Sb", "2c", "1/3", "2/3", 0.25], ["As", "2d", "2/3", "1/3", 0.25], ["O", "12i", 0.021, 0.3829, 0.6453]], "relaxed_in": "r²SCAN", "starting_structure": "a calculated one from the Alexandria database"}, "ground_state": {"method": "r²SCAN", "program": "dft", "energy_above_hull_meV_per_atom": 15, "magnetic_order": "none"}, "notes_on_the_results": {"notes": ["The conductivity would be 7% higher without four-phonon scattering, and 1% higher in the relaxation-time approximation.", "Our own correction for the longest sound waves, which phono3py's mesh samples poorly, gives 12% of the conductivity.", "The grains' walls are taken to scatter every phonon. The conductivity in grains includes 0.43 W/(m K) of tunnelling, which was calculated again with the walls' scattering added to the modes' widths. The values by axis within one grain include tunnelling.", "Tunnelling isn't calculated again for the mean values without four-phonon scattering and with one isotope of each element, but is held at 0.43 W/(m K).", "By the fitted force constants, the lowest optical mode at Γ is 74 cm⁻¹, moving the atoms mostly perpendicular to c, with 43% of its kinetic energy on Sb, 31% on O and 26% on As; and the lowest mode of the waves that double the cell, at A, is 50 cm⁻¹, moving the atoms mostly perpendicular to c, with 39% of its kinetic energy on Sb, 29% on O and 24% on As. A mode can be low because its atoms are heavy, so these shares needn't show which atom is held most loosely.", "A separate calculation of its harmonic spectrum, by frozen waves, found no imaginary mode at its own wavevectors."]}, "run_times": {"this_property": ["Drawing of randomly displaced supercells: 2 s on 4 vCPUs (AMD EPYC).", "r²SCAN single point, 76 runs: from 7 s (54 atoms, 2×2×2 k-mesh) to 19 s (90 atoms, 6 k-points) on 16 vCPUs, summing to 15 min.", "r²SCAN single point, 6 runs (54 atoms, 6 k-points): 16 to 20 s each on 4 vCPUs (AMD EPYC), summing to 1.8 min.", "r²SCAN DFPT permittivity and Born charges with their ground state (18 atoms, 48 k-points, further k-points of its own for the field's response): 13 s on 16 vCPUs (AMD EPYC).", "phono3py and FourPhonon, phonon Boltzmann transport with three-phonon scattering and randomly sampled four-phonon processes, after a fit of force constants to given forces (18 atoms, 405 three-phonon q-points): 4.1 min on 16 vCPUs (AMD EPYC).", "Together these used 5.3 vCPU-hours."]}}